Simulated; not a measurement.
{"formula": "TaAl3", "space_group": "I4/mmm", "property": "phonon-limited electrical resistivity", "method": {"name": "Harmonic phonons and their coupling to the electrons by linear response in r²SCAN, without spin–orbit coupling, and then the Boltzmann equation, whose result our own script scales to the converged plasma energy", "program": "dft", "known_error": "In our tests it gave 0.35 to 1.6 times the measured resistivities of 37 compounds, and typically 0.85 times."}, "notes": ["The mesh of phonons stands for a supercell 12 Å wide. The electrons' smearing of 0.4 eV, with which the phonons were calculated, can hide a weak charge-density wave. For the sums over the Fermi surface, the phonons and their coupling were interpolated onto a much denser mesh.", "The resistivity that is given without an axis is the inverse of the conductivity's mean over directions, the mean free path is a mean too, and the plasma energy a root mean square.", "In our tests on 20 superconductors, λ in r²SCAN was typically 1.5 times the value inferred from experiment."], "caution": "Some of these results are doubtful; see the notes after them.", "structure": {"cell": {"a": 3.836, "c": 8.505}, "sites": [["Ta", "2a", 0, 0, 0], ["Al", "2b", 0, 0, 0.5], ["Al", "4d", 0, 0.5, 0.25]], "relaxed_in": "r²SCAN", "starting_structure": "a measured one from the Crystallography Open Database"}, "values": {"resistivity_300K_microohm_cm": 25, "resistivity_by_axis_300K_microohm_cm": {"a": 24, "c": 26}, "resistivity_rise_300K_percent_per_K": 0.42, "resistivity_77K_microohm_cm": 2.0, "resistivity_of_8nm_wire_along_best_of_three_axes_300K_microohm_cm": 79, "current_weighted_mean_free_path_300K_nm": 33, "drude_lifetime_300K_fs": 53, "electronic_thermal_conductivity_by_wiedemann_franz_300K_W_per_m_K": 30, "plasma_energy_eV": 1.9, "plasma_energy_by_axis_eV": {"a": 1.9, "c": 2.0}, "root_mean_square_fermi_speed_1e6_m_per_s": 0.31, "states_of_both_spins_at_fermi_level_per_eV_per_atom": 0.23, "electron_phonon_coupling_lambda": 0.13, "transport_electron_phonon_coupling": 0.12, "phonon_energy_below_which_half_of_the_transport_coupling_lies_meV": 36, "phonon_energy_below_which_half_of_the_resistivity_at_77K_lies_meV": 19}, "measured": ["Measured: resistivity 141.9 μΩ cm."], "ground_state": {"method": "r²SCAN", "program": "dft", "energy_above_hull_meV_per_atom": 0, "magnetic_order": "none"}, "notes_on_the_results": {"notes": ["The ground state is a semimetal, whose bands overlap by under 0.5 eV, so the values depend strongly on where the functional puts the bands' edges. Two such crystals that we compared with measurements got only about a third of their measured resistivities.", "The density of states is averaged over much less than 0.1 eV, and a mean over that range differs from it.", "In μΩ cm, the resistivity is 1207 times the transport coupling, λ_tr, over the square of the plasma energy in eV, times 0.87 for how fully 300 K excites the phonons, and times 0.70 for the rest: the current favours the states that scatter least, and the bands change within kT of the Fermi level. The rise with temperature and the value at 77 K are by Ziman's formula, which at 77 K lay 10 to 80% above the full Boltzmann equation in our tests.", "The wire is a square one along c, the best of three directions at right angles, whose walls scatter every electron diffusely. Wires in other directions may differ: in our two tests on cubic metals, they gave up to 7% more in NiAl, and about twice as much in ReO₃.", "The mean free path isn't scaled to the converged plasma energy, and its convergence with the mesh for the Fermi surface wasn't checked. With an eighth of the points on the mesh for the Fermi surface, the resistivity comes out 3% higher, and changes by up to 4% along single directions, and the wire's differs by under 1%. The full mesh's density of states is within 3% of the converged one. The phonons' own mesh wasn't refined. The phonons were calculated directly at none of the wavevectors that would double the primitive cell, so an instability there could be missed.", "The Fermi level lies on a narrow peak, where the density of states is 43% above its mean over about 0.2 eV either way. The smeared phonons don't feel that peak, and scattering would wash it out, so λ may be too high. Spin–orbit coupling is left out, which may matter with Ta."]}, "run_times": {"this_property": ["r²SCAN single point (4 atoms, 147 k-points): 3 s on 4 vCPUs (Intel Xeon 6975P-C).", "r²SCAN relaxation, 2 runs (4 atoms): 6 s (600 k-points, 4 steps) and 8 s (3,456 k-points, 2 steps) on 4 vCPUs (Intel Xeon Platinum 8488C).", "r²SCAN DFPT electron–phonon coupling with its ground state, Boltzmann resistivity and Eliashberg equations (4 atoms, 9×9×9 k-mesh, 3×3×3 q-mesh, 26×26×26 fine k- and q-mesh): 12 min on 16 vCPUs (AMD EPYC).", "Together these used 3.3 vCPU-hours."]}}